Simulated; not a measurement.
{"formula": "CaZr(PO4)2", "space_group": "Pnma", "property": "effective masses", "method": {"name": "r²SCAN without spin–orbit coupling or phonons, as the bare bands' conductivity masses, averaged over each edge's carriers at 300 K", "program": "The DFT code and BoltzTraP2 26.3.1"}, "notes": ["A carrier's mass is the harmonic mean over directions.", "The distance to the next band is the least at one k-point, among the states within 0.1 eV of the edge.", "Coordinates of k are in the reciprocal axes of the conventional cell.", "The remaining notes are on the crystal's structure and ground state.", "The gap in r²SCAN is typically 20 to 30% too narrow, by our tests."], "caution": "Some of these results are doubtful; see the notes after them.", "structure": {"cell": {"a": 6.239, "b": 6.736, "c": 14.58}, "sites": [["Ca", "4c", 0.054, 0.25, 0.1484], ["Zr", "4c", 0.1765, 0.25, 0.6089], ["P", "4c", 0.0435, 0.25, 0.3837], ["P", "4c", 0.1328, 0.25, 0.8528], ["O", "4c", 0.1724, 0.25, 0.7494], ["O", "4c", 0.1835, 0.25, 0.2979], ["O", "4c", 0.1991, 0.25, 0.4667], ["O", "4c", 0.3429, 0.25, 0.9045], ["O", "8d", 0.015, 0.5768, 0.1193], ["O", "8d", 0.1085, 0.5693, 0.6131]], "relaxed_in": "r²SCAN", "starting_structure": "a calculated one from the Materials Project"}, "values": {"electron_mass_mₑ": 11, "electron_masses_by_direction_mₑ": {"along b": 7.1, "along c": 14, "along a": 19}, "electron_density_of_states_mass_mₑ": 16, "effective_density_of_conduction_states_at_300_K_per_cm3": 1.6e+21, "conduction_bottom_at": "zone-boundary point k = (0, 0.5, 0.5)", "distance_to_the_next_conduction_band_eV": 0.0, "hole_mass_mₑ": 3.1, "hole_masses_by_direction_mₑ": {"along b": 1.4, "along a": 5.1, "along c": 20}, "hole_density_of_states_mass_mₑ": 5.3, "effective_density_of_valence_states_at_300_K_per_cm3": 3e+20, "valence_top_at": "near k = (0.43, 0, 0)", "distance_to_the_next_valence_band_eV": 0.0}, "ground_state": {"method": "r²SCAN", "program": "dft", "energy_above_hull_meV_per_atom": 0, "magnetic_order": "none"}, "notes_on_the_results": {"notes": ["Two bands meet at the conduction bottom, to within 5 meV."], "on_the_method": {"known_error": "We have no test on bands as narrow as its electrons' and holes', whose masses depend strongly on the functional, and whose real carriers often hop as small polarons."}}, "run_times": {"this_property": ["r²SCAN single point with band energies, 5 runs (48 atoms, 18 k-points): from 20 s (bands at 27 k-points) to 91 s (bands at 320 k-points) on 16 vCPUs (AMD EPYC), summing to 5.5 min.", "r²SCAN single point with band energies (48 atoms, 18 k-points, bands at 1 k-point): 28 s on 4 vCPUs (AMD EPYC).", "BoltzTraP2, band interpolation and Boltzmann transport (48 atoms, 16 bands, 414 irreducible k-points): 4 s on 4 vCPUs (AMD EPYC).", "Together these used 91 vCPU-minutes."]}}